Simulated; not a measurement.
{"formula": "Ag2WO4", "space_group": "Pnnm", "property": "an insulator's gap by GW with its levels iterated, and r²SCAN's screening held", "method": {"name": "evGW₀, starting from the crystal as relaxed in r²SCAN", "program": "VASP 6.6.1; our DFT code", "as_run": ["evGW₀, by VASP on top of our DFT code's G₀W₀, on the structure that r²SCAN relaxed in our DFT code, without spin–orbit coupling or phonons. The levels in G are iterated, while the orbitals and the screening stay r²SCAN's."], "by_quantity": ["band gap, least direct gap: evGW₀"], "in_general": "The quasiparticle levels are put back into the Green's function until they reproduce themselves, while the orbitals and the screening stay r²SCAN's. That suits s and p semiconductors, and fails where r²SCAN's bands are poor. Spin–orbit coupling and phonons are left out. On nine simple solids it missed measured gaps, with phonons' effect removed, by 0.1 eV on average and 0.4 at worst. Those tests extrapolated the basis, where this calculation takes our DFT code's correction for it, and their errors needn't hold where compact d or f levels form a band edge. Our DFT code calculates the first step and VASP the further cycles. Our own scripts extrapolate the first step in k-points, apply our DFT code's correction for the incomplete basis, add the cycles' change, and interpolate onto denser bands."}, "notes": ["evGW₀, by VASP on top of our DFT code's G₀W₀, on the structure that r²SCAN relaxed in our DFT code, without spin–orbit coupling or phonons. The levels in G are iterated, while the orbitals and the screening stay r²SCAN's."], "caution": "Some of these results are doubtful; see the notes after them.", "values": {"band_gap_by_evGW₀_in_eV": 3.52, "least_direct_gap_by_evGW₀_in_eV": 3.54}, "structure": {"cell": {"a": 6.169, "b": 10.136, "c": 12.125}, "sites": [["Ag", "2a", 0, 0, 0], ["Ag", "2c", 0, 0.5, 0], ["Ag", "4e", 0, 0, 0.2818], ["Ag", "8h", 0.0117, 0.2456, 0.1491], ["W", "4f", 0, 0.5, 0.3558], ["W", "4g", 0.4858, 0.7262, 0], ["O", "4g", 0.2961, 0.3896, 0], ["O", "4g", 0.3391, 0.916, 0], ["O", "8h", 0.1655, 0.6535, 0.3896], ["O", "8h", 0.1823, 0.1748, 0.3867], ["O", "8h", 0.1857, 0.4228, 0.2637]], "relaxed_in": "r²SCAN", "starting_structure": "a calculated one from the Materials Project"}, "notes_on_the_results": {"notes": ["Band gap by evGW₀: 3.52 eV, indirect, from Γ to the zone-boundary point k = (0, 0.5, 0). The least direct gap is 3.54 eV, at the zone-boundary point k = (0, 0.5, 0). Other k-points, in another valley or along a flat band, lie so near an edge in energy that whether the gap is direct is too close to tell. Taken at face value, the valence band is about as high at a point near k = (0.06, 0.39, 0.11) as at Γ, and the conduction band is about as high at the zone-boundary point k = (0, 0.5, 0.5) as at the zone-boundary point k = (0, 0.5, 0). Here k is in the reciprocal axes of the conventional cell.", "Between the two edge states r²SCAN gives a gap of 1.88 eV, one step of GW from it gives 3.26 and evGW₀ gives 3.52.", "One step keeps only the share Z of the correction, 0.75 at the top and 0.80 at the bottom.", "Convergence: the first step is our DFT code's, extrapolated in its k-mesh, and with that program's own correction for its incomplete basis, which VASP's cycles lack. What the cycles add to it is VASP's, on 2 k-points with the screening cut off at 100 eV. The numerical error is about ±0.30 eV, its largest part from the first step. That error's share from the basis isn't measured for this crystal, but is taken as 40% of G₀W₀'s correction for it, and at least 0.25 eV, with more for the cycles.", "The compact d levels of Ag converge very slowly with the basis in GW, so where they form a band edge, the gap rests on our DFT code's correction for that basis, and may be off by a few tenths of an eV. Spin–orbit coupling narrows r²SCAN's gap by 0.05 eV, which isn't included."], "on_the_method": {"caveats": ["The compact d levels of Ag converge very slowly with the basis in GW, so where they form a band edge, the gap rests on our DFT code's correction for that basis, and may be off by a few tenths of an eV.", "The numerical error is about ±0.30 eV, its largest part from the first step. That error's share from the basis isn't measured for this crystal, but is taken as 40% of G₀W₀'s correction for it, and at least 0.25 eV, with more for the cycles."], "uncertainty_of_the_calculation": {"band gap": "0.3 eV"}}}, "run_times": {"this_calculation": ["Our DFT code, G₀W₀@r²SCAN quasiparticle energies with their ground state (56 atoms, 4 k-points, 2,026 bands, 100 eV screening cutoff): 78 s on 16 vCPUs (Intel Xeon).", "Our DFT code, G₀W₀@r²SCAN quasiparticle energies with their ground state (56 atoms, 8 k-points, 2,026 bands, 100 eV screening cutoff): 76 s on 60 vCPUs (AMD EPYC).", "Our DFT code, G₀W₀@r²SCAN quasiparticle energies without the basis correction, with their ground state (56 atoms, 8 k-points, 2,026 bands, 100 eV screening cutoff): 2.2 min on 16 vCPUs (Intel Xeon).", "Our DFT code, G₀W₀@r²SCAN quasiparticle energies with the basis correction, with their ground state (56 atoms, 8 k-points, 1,327 bands, 101 eV screening cutoff): 1.9 min on 16 vCPUs (Intel Xeon).", "Our DFT code, r²SCAN single point with band energies (56 atoms, 12 k-points, bands at 1 k-point): 44 s on 4 vCPUs (Intel Xeon).", "Our DFT code, r²SCAN single point with band energies (56 atoms, 12 k-points, bands at 2 k-points): 10 s on 16 vCPUs (AMD EPYC).", "Our DFT code, r²SCAN+SOC single point with band energies (56 atoms, 12 k-points, with a search for the band edges over many further k-points): 2.5 min on 16 vCPUs (AMD EPYC)."]}}